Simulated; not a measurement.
{"formula": "TiCu2P", "space_group": "I4_1/amd", "property": "phonon spectrum", "method": {"name": "harmonic phonons by finite displacements in r²SCAN", "program": "The DFT code for the forces and phonopy 4.13 for the interpolation, with our own scripts for the force constants and sums", "known_error": "In our tests on crystals that r²SCAN makes metals without moments, the entropy at 298 K was typically 2% from the measured one and at worst 13% too low (13 crystals), the highest optical frequency at Γ, without any longitudinal shift, typically 4% and at worst 14% (14), and the zone's boundary wasn't tested."}, "notes": ["The force constants are from frozen waves at 4 distinct wavevectors, on a superlattice that is at least 6 Å across. One 10.5 Å across wasn't run, since it might have passed our limits on one calculation's memory, time or number of runs. The softest waves were calculated again with more k-points.", "The electrons are smeared by 0.15 eV, which weakens any anomaly that comes from the Fermi surface.", "On a superlattice under 10 Å across the displacements may be off by 5% or more, since it has few of the long waves on which they rest.", "The sums over the modes are given whether or not the crystal survives to each temperature, and leave out anharmonicity, thermal expansion and the electrons' part.", "The k-points can move a metal's low modes far: in our tests a denser mesh raised one by half in one metal, and made a large imaginary one real in another.", "An instability that the Fermi surface causes between the calculated wavevectors could be missed, as could a weak one to a uniform strain.", "The Debye temperature is that of a Debye spectrum with the same mean frequency, and can lie far from the usual one, which rests on the sound waves.", "The dispersion's lines are in the reciprocal axes of the conventional cell, and run from Γ up to the wave that doubles the primitive cell. A point with * is interpolated, which is least sure for the lowest branches, and can make a real mode imaginary. On a superlattice under 10 Å across, a low mode with * can be off by half or more, as one was in our test of HfVGe.", "Wavevectors q are in the reciprocal axes of the conventional cell."], "values": {"has_imaginary_modes": false, "highest_frequency_cm-1": 379, "optical_frequencies_at_gamma_cm-1": [51, 51, 77, 77, 109, 110, 110, 128, 128, 130, 150, 151, 153, 153, 153, 156, 156, 157, 168, 168, 206, 208, 222, 222, 224, 224, 234, 238, 238, 244, 244, 246, 246, 316, 316, 318, 318, 338, 338, 340, 340, 342, 342, 364, 366], "frequencies_at_zone_boundary_cm-1": {"q = (0, 0, 1)": [30, 30, 32, 32, 62, 62, 94, 94, 94, 94, 140, 140, 141, 141, 148, 148, 153, 153, 162, 162, 165, 165, 174, 174, 222, 222, 224, 224, 227, 227, 238, 238, 244, 244, 246, 246, 315, 315, 319, 319, 338, 338, 340, 340, 341, 341, 365, 365], "q = (1/2, 1/2, 0)": [87, 87, 87, 87, 100, 100, 100, 100, 147, 147, 147, 147, 152, 152, 153, 153, 181, 181, 191, 191, 193, 193, 204, 204, 204, 204, 208, 208, 245, 245, 245, 245, 263, 263, 263, 263, 351, 351, 351, 351, 357, 357, 359, 359, 364, 364, 369, 369], "q = (1/2, 0, 1/2)": [114, 118, 120, 120, 142, 152, 154, 159, 160, 162, 162, 169, 169, 174, 176, 180, 186, 190, 191, 193, 200, 202, 203, 203, 204, 209, 209, 209, 219, 220, 224, 227, 239, 240, 241, 243, 293, 293, 311, 312, 345, 345, 347, 347, 370, 371, 379, 379]}, "dispersion_cm-1": {"(ζ, 0, 0)": {"ζ = 0": [0, 0, 0, 51, 51, 77, 77, 109, 110, 110, 128, 128, 130, 150, 151, 153, 153, 153, 156, 156, 157, 168, 168, 206, 208, 222, 222, 224, 224, 234, 238, 238, 244, 244, 246, 246, 316, 316, 318, 318, 338, 338, 340, 340, 342, 342, 364, 366], "ζ = 1/2*": [114, 118, 119, 120, 142, 153, 153, 159, 160, 162, 162, 169, 169, 175, 175, 180, 186, 190, 190, 193, 200, 201, 203, 203, 204, 209, 209, 209, 218, 220, 224, 227, 239, 241, 241, 243, 293, 293, 311, 312, 344, 346, 346, 347, 370, 371, 379, 379], "ζ = 1": [30, 30, 32, 32, 62, 62, 94, 94, 94, 94, 140, 140, 141, 141, 148, 148, 153, 153, 162, 162, 165, 165, 174, 174, 222, 222, 224, 224, 227, 227, 238, 238, 244, 244, 246, 246, 315, 315, 319, 319, 338, 338, 340, 340, 341, 341, 365, 365]}, "(ζ, ζ, 0)": {"ζ = 0": [0, 0, 0, 51, 51, 77, 77, 109, 110, 110, 128, 128, 130, 150, 151, 153, 153, 153, 156, 156, 157, 168, 168, 206, 208, 222, 222, 224, 224, 234, 238, 238, 244, 244, 246, 246, 316, 316, 318, 318, 338, 338, 340, 340, 342, 342, 364, 366], "ζ = 1/4*": [78, 78, 97, 110, 114, 114, 136, 146, 149, 150, 150, 159, 161, 161, 173, 174, 174, 176, 181, 183, 185, 197, 197, 198, 210, 214, 214, 217, 221, 226, 227, 232, 248, 248, 248, 250, 320, 321, 325, 326, 347, 348, 354, 354, 354, 356, 363, 363], "ζ = 1/2": [87, 87, 87, 87, 100, 100, 100, 100, 147, 147, 147, 147, 152, 152, 153, 153, 181, 181, 191, 191, 193, 193, 204, 204, 204, 204, 208, 208, 245, 245, 245, 245, 263, 263, 263, 263, 351, 351, 351, 351, 357, 357, 359, 359, 364, 364, 369, 369]}, "(0, 0, ζ)": {"ζ = 0": [0, 0, 0, 51, 51, 77, 77, 109, 110, 110, 128, 128, 130, 150, 151, 153, 153, 153, 156, 156, 157, 168, 168, 206, 208, 222, 222, 224, 224, 234, 238, 238, 244, 244, 246, 246, 316, 316, 318, 318, 338, 338, 340, 340, 342, 342, 364, 366], "ζ = 1/2*": [16, 16, 31, 44, 44, 83, 83, 90, 105, 105, 132, 132, 143, 148, 148, 149, 152, 153, 159, 160, 160, 167, 167, 191, 219, 222, 222, 224, 224, 232, 237, 238, 244, 244, 246, 246, 316, 316, 319, 319, 338, 338, 340, 340, 341, 341, 364, 366], "ζ = 1": [30, 30, 32, 32, 62, 62, 94, 94, 94, 94, 140, 140, 141, 141, 148, 148, 153, 153, 162, 162, 165, 165, 174, 174, 222, 222, 224, 224, 227, 227, 238, 238, 244, 244, 246, 246, 315, 315, 319, 319, 338, 338, 340, 340, 341, 341, 365, 365]}}, "density_of_states": {"bin_width_cm-1": 20, "percent_of_modes": [0, 0, 0, 1, 3, 6, 6, 12, 8, 10, 12, 9, 7, 1, 0, 3, 6, 9, 7]}, "mean_frequency_cm-1": 219, "mean_frequency_by_element_cm-1": {"Ti": 225, "Cu": 171, "P": 308}, "debye_temperature_of_the_mean_frequency_K": 420, "widest_gap_cm-1": 29, "branch_groups": [{"branches": 36, "range_cm-1": [0, 264], "kinetic_energy_percent": {"Cu": 65, "Ti": 27}}, {"branches": 12, "range_cm-1": [293, 379], "kinetic_energy_percent": {"P": 77, "Ti": 18}}], "zero_point_energy_meV_per_atom": 40.7, "vibrational_free_energy_meV_per_atom": {"50 K": 41, "100 K": 38, "200 K": 25, "298 K": 2, "600 K": -110, "1000 K": -318}, "vibrational_entropy_J_per_K_mol_atoms": {"50 K": 1.4, "100 K": 6.8, "200 K": 18.3, "298 K": 26.8, "600 K": 43.3, "1000 K": 55.9}, "isochoric_heat_capacity_J_per_K_mol_atoms": {"50 K": 3.9, "100 K": 12.3, "200 K": 20.1, "298 K": 22.5, "600 K": 24.3, "1000 K": 24.7}, "isochoric_specific_heat_at_298_K_J_per_g_K": 0.437, "mean_on_site_force_constant_N_per_m": {"Ti": 156, "Cu": 121, "P": 182}, "rms_displacement_along_one_axis_at_298_K_Å": {"Ti": 0.067, "Cu": 0.077, "P": 0.065}, "rms_displacement_along_one_axis_at_0_K_Å": {"Ti": 0.042, "Cu": 0.042, "P": 0.044}, "rms_displacement_by_axis_at_298_K_Å": {"Ti": {"c": 0.062, "perpendicular to c": 0.069}, "Cu": {"c": 0.079, "perpendicular to c": 0.076}, "P": {"c": 0.068, "perpendicular to c": 0.064}}}, "structure": {"origin_choice": 2, "cell": {"a": 3.499, "c": 33.213}, "sites": [["Ti", "8e", 0, 0.25, 0.097], ["Cu", "8e", 0, 0.25, 0.2797], ["Cu", "8e", 0, 0.25, 0.7773], ["P", "8e", 0, 0.25, 0.172]], "relaxed_in": "r²SCAN", "starting_structure": "a calculated one from the Materials Project"}, "ground_state": {"method": "r²SCAN", "program": "dft", "energy_above_hull_meV_per_atom": 27, "magnetic_order": "none"}, "notes_on_the_results": {"notes": ["The zone's boundary is listed only where a wave doubles the cell. The softest mode there has 64% of its kinetic energy on Cu, 21% on Ti and 14% on P, and moves the atoms mostly perpendicular to c."]}, "run_times": {"this_property": ["r²SCAN single point, 40 runs: from 16 s (16 atoms, 648 k-points) to 8.0 min (32 atoms, 1,024 k-points) on 16 vCPUs (AMD EPYC), summing to 2.4 h.", "phonopy, phonon spectrum and thermal properties from given force constants (16 atoms): 2 s on 4 vCPUs (AMD EPYC).", "phonopy, phonon density of states from given force constants (16 atoms): 2 s on 4 vCPUs (AMD EPYC).", "phonopy, phonon dispersion from given force constants (16 atoms): 2 s on 4 vCPUs (AMD EPYC).", "Together these used 38 vCPU-hours."]}}